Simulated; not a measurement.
{"formula": "Sr2YUS6", "space_group": "P2_1/c", "property": "electric field gradients and quadrupole couplings", "method": {"name": "r²SCAN+rVV10", "program": "dft", "known_error": "In our tests on 74 crystals, none a known magnet or with a U, 83 quadrupole couplings lay typically 10% from the measured ones, but small ones can be far off, and in four salts with nearly degenerate d orbitals Fe's Mössbauer splittings were mostly 1.6 to 3 times too large."}, "notes": ["The gradients are for atoms at rest. Vzz is the tensor's principal value of largest size. A coupling is the size of eQVzz/h, for the isotope's tabulated quadrupole moment Q (Stone, IAEA, INDC(NDS)-0833, 2021). A site's number counts its element's sites in the structure's order.", "Spin–orbit coupling is left out, which can move the gradients at and beside U. In our tests it moved some heavy elements' by next to nothing, and Bi's in Bi₂Se₃ by over half.", "The gradients are those of the magnetic state, whose order, uneven filling of the orbitals or slight distortion can give a site a gradient or an asymmetry that the structure's symmetry forbids. Where it makes a site's atoms differ, the largest is given. An NQR line leaves out the hyperfine field of that order, which would split it.", "The remaining notes are on the crystal's structure and ground state.", "A partly filled 5f shell has several states in r²SCAN, and a calculation can end in one that is up to 0.1 eV per atom above the lowest, with another gap and another ranking of the magnetic orders.", "The ground state's moments on uranium are the spins alone, without the orbital moments that spin–orbit coupling brings. The real moments on uranium, and their order, may be quite different, or they may vanish.", "r²SCAN puts the filled 5f levels of uranium too high and the empty ones too low, so the real gap may be much wider than r²SCAN's.", "With spin–orbit coupling a gap in r²SCAN+rVV10 is usually too narrow, so it needn't be nearer the real one than the gap without.", "r²SCAN+rVV10 can choose the wrong magnetic order, or give one to a crystal that really has none."], "caution": "Some of these results are doubtful; see the notes after them.", "structure": {"cell": {"a": 6.884, "b": 7.395, "c": 12.166, "beta": 124.3}, "sites": [["Sr", "4e", 0.2218, 0.0821, 0.7493], ["Y", "2a", 0, 0, 0], ["U", "2d", 0.5, 0, 0.5], ["S", "4e", 0.1346, 0.1885, 0.442], ["S", "4e", 0.2577, 0.6988, 0.4394], ["S", "4e", 0.3704, 0.0357, 0.2547]], "relaxed_in": "r²SCAN+rVV10", "starting_structure": "a calculated one from the Alexandria database"}, "values": {"sites": {"Sr": {"Vzz_1e21_V_per_m2": -3.61, "asymmetry": 0.5, "isotope": "87Sr", "quadrupole_coupling_size_MHz": 26.6, "highest_NQR_line_MHz": 4.34}, "Y": {"Vzz_1e21_V_per_m2": 1.56, "asymmetry": 0.77}, "U": {"Vzz_1e21_V_per_m2": null}, "S1": {"Vzz_1e21_V_per_m2": 1.25, "asymmetry": 0.92, "Vzz_axis": "at 86° to its shortest bond (to U)", "isotope": "33S", "quadrupole_coupling_size_MHz": 2.11, "highest_NQR_line_MHz": 1.19}, "S2": {"Vzz_1e21_V_per_m2": -1.92, "asymmetry": 0.47, "Vzz_axis": "at 87° to its shortest bond (to U)", "isotope": "33S", "quadrupole_coupling_size_MHz": 3.23, "highest_NQR_line_MHz": 1.67}, "S3": {"Vzz_1e21_V_per_m2": -0.77, "asymmetry": 0.53, "Vzz_axis": "at 90° to its shortest bond (to U)", "isotope": "33S", "quadrupole_coupling_size_MHz": 1.29, "highest_NQR_line_MHz": 0.676}}}, "ground_state": {"method": "r²SCAN+rVV10", "program": "dft", "energy_above_hull_meV_per_atom": 0, "magnetic_order": "antiferromagnetic"}, "notes_on_the_results": {"notes": ["In 10²¹ V/m², Vzz comes out as −6.87 (asymmetry 0.71) at U. That isn't given as a value, since the f shell may be partly filled, and this calculation can't be relied on for which of its orbitals are filled.", "By Löwdin's projections, S1's p orbital along the axis of Vzz holds 1.57 electrons, and the two across it 1.54 each on average; S2's p orbital along the axis of Vzz holds 1.61 electrons, and the two across it 1.54 each on average; S3's p orbital along the axis of Vzz holds 1.59 electrons, and the two across it 1.54 each on average. These counts move charge from anions to cations, so they compare only between sites with like neighbours, and to about 0.03 electron. In our tests an imbalance of under 0.2 electron followed the gradient poorly.", "Where the asymmetry is near 1, Vzz's sign and axis say little.", "The remaining notes are on the crystal's structure and ground state.", "The ground state's band edges weren't searched for again with spin–orbit coupling, so its gap with that may be too wide."]}, "run_times": {"this_property": ["r²SCAN+rVV10 single point with electric field gradients (40 atoms, 45 k-points, spin-polarised): 69 s on 16 vCPUs (Intel Xeon).", "r²SCAN+rVV10 single point (40 atoms, 45 k-points, spin-polarised): 2.3 min on 16 vCPUs (Intel Xeon).", "Together these used 55 vCPU-minutes."]}}